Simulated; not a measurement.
{"formula": "Ac3MnGa2O9", "space_group": "C2/m", "property": "orbital make-up of the electronic states", "method": {"name": "r²SCAN+U (U = 1.7 eV on Mn), with Löwdin's projections of the states", "program": "our DFT code", "known_error": "In our tests on eleven compounds of Cr to Ni, VASP's U, which acts on other orbitals than our DFT code's, gave the d states 1 to 9 points more of the valence edge, in one made the lowest empty state another band's, and moved the d states' centre up by up to 0.4 eV and the anion's p down by up to 0.6 in the five where those were compared, while another choice of orbitals often changes a share by 10 to 60% of itself."}, "notes": ["Our DFT code projects the states on free atoms' orbitals, made orthogonal by Löwdin's method, and our own script averages over energy, so counts and shares are approximate.", "A shell's centre is the mean energy of the middle 80% of its filled states, over all its element's atoms, and its marks are the means around their 10% and 90% points. Its count includes its share of the bonds, so a formally empty shell has one too.", "What a shell has below the lowest energy that is counted, as in the 2s bands of N, O and F, is left out, so its count can be short.", "Energies are from the valence-band top, and states are counted down to −12 eV, or −17 for Ga 4s. A shell may have gaps between its marks, so its centre is a mean and needn't be a level. Weight in a distant band can pull a mark far out, and the centre too.", "The U lowers the filled states of the shell that it acts on and raises the empty ones, so these figures depend on its size.", "The shares of the highest filled and the lowest empty state are means over any states that are degenerate with them. Those within 0.3 eV can differ, since a flatter band nearby can outweigh that state.", "The rest of the states lies in shells that aren't named, such as most elements' outer s, or in no orbital, as between the atoms. Most metals' empty p shells aren't projected on, so their neighbours' counts and shares take in part of that weight.", "The d shell of Ac is wide enough to take in part of the neighbours' states, so its weight in the filled states can be too high.", "The f shell of Ac is empty in the free atom, so its count is mixed in from other states, and its weight in the filled states depends much on the projection.", "The values leave out spin–orbit coupling.", "The remaining notes are on the crystal's structure and ground state.", "In our tests on oxides, the gap in r²SCAN with a U missed measured ones by 0.5 eV on average, and was about as often too wide as too narrow.", "r²SCAN+U can choose the wrong magnetic order, or give one to a crystal that really has none.", "With a U, an order of the d orbitals can distort a crystal far more than it really does."], "caution": "The crystal's structure or ground state is in some doubt; see the notes after the results.", "values": {"filled_shells": {"Mn 3d": {"electrons_per_atom": 4.9, "centre_eV": -4.27, "lower_mark_eV": -6.3, "upper_mark_eV": -1.4}, "Ga 4s": {"electrons_per_atom": 0.4, "centre_eV": -7.54, "lower_mark_eV": -8.8, "upper_mark_eV": -4.1}, "Ga 4p": {"electrons_per_atom": 0.7, "centre_eV": -5.39, "lower_mark_eV": -6.9, "upper_mark_eV": -3.2}, "Ac 6d": {"electrons_per_atom": 1.0, "centre_eV": -4.1, "lower_mark_eV": -6.2, "upper_mark_eV": -2.6}, "Ac 5f": {"electrons_per_atom": 0.4, "centre_eV": -3.79, "lower_mark_eV": -7.0, "upper_mark_eV": -2.2}, "O 2p": {"electrons_per_atom": 4.9, "centre_eV": -3.65, "lower_mark_eV": -6.3, "upper_mark_eV": -2.1}}, "shares_within_0.3_eV_of_the_valence_band_top_percent": {"O 2p": 53, "Mn 3d": 40, "Ga 4p": 2, "the rest": 5}, "shares_within_0.3_eV_of_the_conduction_band_bottom_percent": {"Mn 3d": 54, "O 2p": 29, "Ga 4s": 4, "Ga 4p": 3, "Ac 5f": 1, "the rest": 8}, "shares_of_the_highest_filled_state_percent": {"O 2p": 58, "Mn 3d": 37, "Ga 4p": 1, "the rest": 4}, "shares_of_the_lowest_empty_state_percent": {"Mn 3d": 57, "O 2p": 23, "Ga 4s": 6, "Ga 4p": 3, "Ac 5f": 1, "the rest": 10}, "other_spins_edge_below_the_valence_band_top_eV": 1.83, "other_spins_edge_above_the_conduction_band_bottom_eV": 1.97, "top_and_bottom_have_opposite_spins": false}, "structure": {"cell": {"a": 9.794, "b": 5.549, "c": 6.854, "beta": 91.24}, "sites": [["Mn", "2a", 0, 0, 0], ["Ga", "4i", 0.3362, 0, 0.6653], ["Ac", "2c", 0, 0, 0.5], ["Ac", "4i", 0.3322, 0, 0.1673], ["O", "2d", 0, 0.5, 0.5], ["O", "4f", 0.25, 0.25, 0.5], ["O", "4i", 0.1852, 0, 0.8394], ["O", "8j", 0.072, 0.2463, 0.1724]], "relaxed_in": "r²SCAN+U (U = 1.7 eV on Mn)", "starting_structure": "a calculated one from the Alexandria database"}, "ground_state": {"method": "r²SCAN+U", "program": "our DFT code", "energy_above_hull_meV_per_atom": 19, "magnetic_order": "ferromagnetic", "kind_of_order_is_decided_in_this_method": false}, "notes_on_the_results": {"notes": ["The remaining notes are on the crystal's structure and ground state.", "The crystal's relaxation began in space group P-3m1 with 15 atoms in the primitive cell, and didn't keep that symmetry.", "The magnetic order is undecided, since the lowest states are too close to rank with confidence.", "The gap depends on the order: in r²SCAN+U and on the same k-points, another state, with opposed spins and no net moment, has a gap that is 0.30 eV wider.", "The electrons with a U may settle in several states, and this is the lowest that a search found in this cell."]}, "run_times": {"this_property": ["Our DFT code, r²SCAN+U single point with density of states (15 atoms, 180 k-points, 1,152-point k-mesh for the density of states, spin-polarised): 2.8 min on 16 vCPUs (Intel Xeon)."]}}